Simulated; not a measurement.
{"formula": "YCo5", "space_group": "P6/mmm", "property": "magnetic moments under pressure", "method": {"name": "r²SCAN, from cells of slightly less and more volume with the shape and atoms relaxed, at 0 K", "program": "dft", "known_error": "In our tests of r²SCAN on three strongly magnetic metals, the net moment's fall with pressure was within 12% of the measured one in two of them, but three times too small in YFe₂, and in 29 crystals whose d ln m/d ln V was 1 or more, another meta-GGA found no magnetic order in half, and typically differed by a factor of two in the rest."}, "notes": ["The remaining notes are on the crystal's structure and ground state.", "A real form can lie above another if it is made at high pressure or temperature. DFT can also misrank two forms, as r²SCAN puts rutile above anatase, and hcp Co above bcc.", "r²SCAN puts the magnetic metals Cr, Fe and Co too low in energy beside many of their compounds, so one that has been made can seem unstable, most of all where that element is among its competing phases.", "r²SCAN can give a metal moments that are too large, or that the real one lacks, and can choose the wrong order."], "caution": "Some of these results are doubtful; see the notes after them.", "values": {"hydrostatic_bulk_modulus_GPa": 147}, "structure": {"cell": {"a": 4.95, "c": 3.893}, "sites": [["Y", "1a", 0, 0, 0], ["Co", "2c", "1/3", "2/3", 0], ["Co", "3g", 0.5, 0, 0.5]], "relaxed_in": "r²SCAN", "starting_structure": "a measured one from the Crystallography Open Database"}, "ground_state": {"method": "r²SCAN", "program": "dft", "energy_above_hull_meV_per_atom": 24, "magnetic_order": "ferromagnetic"}, "notes_on_the_results": {"notes": ["With 2% less and more volume (steps of 0.02 in ln V), and the shape and atoms relaxed, in the same magnetic order, the pressure changes by +3.10 and −2.80 GPa, which is a bulk modulus of 147 GPa. Each 1% of volume changes a by 0.42% and c by 0.16%.", "The integral of the spin density's size, which is 1.78 μB per atom, changes by −1.13% when squeezed and by +1.08% when stretched, so d ln m/d ln V is 0.55. The net moment changes by −0.057 and +0.057 μB per formula unit.", "A small strain leads to a lower energy, so the structure may be unstable, and these results are for it with its symmetry kept.", "The remaining notes are on the crystal's structure and ground state.", "Another structure of this formula, one built by analogy with a form of LaCo₅, in space group Imma, lies 12 meV per atom below the crystal."]}, "run_times": {"this_property": ["r²SCAN relaxation in a fixed cell, 7 runs (6 atoms, 1,300 k-points, spin-polarised, 1 step): 21 to 41 s each on 16 vCPUs (AMD EPYC), summing to 3.0 min."]}}